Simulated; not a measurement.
{"material": "amorphous Al₀.₈Ga₀.₂O₁.₅ on 4H-SiC", "family": "amorphous insulators on GaN and silicon carbide", "design": {"channel": "4H-SiC", "host": "Al", "guest": "Ga", "share": 0.2, "nitrogen": 0}, "what": "one periodic stack of amorphous Al₀.₈Ga₀.₂O₁.₅ and 4H-SiC(0001), with two interfaces", "formula": "Al37Ga9C120H24O81Si120", "method": "Quenched from the melt with the learned potential PET-MAD, and partly relaxed in r²SCAN with the channel's inner planes held. The barriers use this stack's line-up, HSE06 edges for the channel, and dielectric-dependent PBE0 edges for the vibrating glass. The channel is two mirrored halves, whose backs are capped with hydrogen and face each other across a gap.", "check_against_measurements": {"summary": "Barriers for holes were compared with 18 photoemission values from three groups, mostly of simple oxides on GaN. A change of insulator within one group's values was 0.63 eV off, against 1.03 eV for predicting no change, but among the metal oxides alone it was hardly better than predicting no change. Barriers for electrons failed the same check (1.6 eV off, no better than no change), and oxynitrides, the interface's own dipole and the other properties are unchecked.", "properties": {"barrier for holes": {"bar": "missed, with an error in a change of 0.63 eV, where 0.5 was allowed and predicting no change gives 1.03", "least_change_taken_as_resolved": "0.65 eV"}}, "failed": {"barrier for electrons": "an error in a change of 1.63 eV, against a bar of 0.50 and 1.60 for predicting no change"}}, "known_limit": "Against 12 measured cases on GaN and SiC, ten of this method's conduction edges were within about 0.8 eV, as often high as low. MgO's was about 3 eV too low, and that of an oxide of Al and Ti 1.5 eV too high. So a change in the barrier for electrons between insulators was no better than predicting none.", "caveats": ["By our own rule, a cell is partly crystallised if its cations' strongest Bragg peak is over half a perfect crystal's. Glassy ones have 0.15 to 0.4 of it, and some lie between.", "The hybrid's gaps of these glasses can miss those of real films by about 2 eV either way. Silica's is 9.9 eV against a measured 8.9 (Afanas'ev and Stesmans, 2000), and MgO's barriers on GaN are 2.3 eV for holes and 0.1 for electrons, against a measured 1.2 and 2.8 (Supardan and colleagues, 2019)."], "against_photoemission": "This very pair wasn't compared. In the check's Al₂O₃ on 4H-SiC, the insulator's conduction edge over the channel's valence edge is 0.82 eV below one group's measured value, and the barrier for holes is 0.71 eV above one group's measured value. This design may miss by another amount.", "quench_ps": 13.8, "partly_crystallised": false, "strongest_bragg_peak_of_the_cations": 0.281, "barriers_ev": {"electrons": 0.495, "holes": 2.968}, "r2scan_gap_at_one_k_point_ev": 2.784, "largest_force_left_ev_angstrom": 0.091, "structure_from_learned_potential": {"lattice_angstrom": [[9.228, 5.328, 0.0], [-9.228, 5.328, 0.0], [0.0, 0.0, 44.583]], "sites_fractional": [["Si", 0.9941, 0.4985, 0.6148], ["Si", 0.1624, 0.8299, 0.6148], ["Si", 0.9944, 0.9997, 0.6164], ["Si", 0.1655, 0.3314, 0.6149], ["Si", 0.3313, 0.6679, 0.614], ["Si", 0.3341, 0.167, 0.6167], ["Si", 0.4972, 0.4989, 0.614], ["Si", 0.6636, 0.834, 0.6159], ["Si", 0.4949, 0.9977, 0.6147], ["Si", 0.6642, 0.3316, 0.6138], ["Si", 0.8289, 0.6629, 0.6137], ["Si", 0.8321, 0.1673, 0.6158], ["C", 0.1625, 0.664, 0.6004], ["C", 0.3289, 0.999, 0.6011], ["C", 0.1654, 0.1637, 0.6017], ["C", 0.3313, 0.4996, 0.6009], ["C", 0.4987, 0.8338, 0.6004], ["C", 0.4977, 0.3324, 0.6006], ["C", 0.6639, 0.6665, 0.6009], ["C", 0.8303, 0.0003, 0.6013], ["C", 0.6643, 0.1644, 0.6011], ["C", 0.8297, 0.498, 0.5995], ["C", 0.9963, 0.8328, 0.6018], ["C", 0.9988, 0.3334, 0.6012], ["Si", 0.1658, 0.666, 0.5582], ["Si", 0.3323, 0.0, 0.5585], ["Si", 0.1664, 0.1656, 0.5589], ["Si", 0.3328, 0.4998, 0.5583], ["Si", 0.5002, 0.8338, 0.5583], ["Si", 0.4994, 0.333, 0.5582], ["Si", 0.6661, 0.6667, 0.5583], ["Si", 0.8326, 0.0002, 0.5587], ["Si", 0.6664, 0.1659, 0.5584], ["Si", 0.8327, 0.4996, 0.5578], ["Si", 0.9995, 0.8337, 0.5587], ["Si", 0.9998, 0.3334, 0.5585], ["C", 0.1667, 0.5, 0.5442], ["C", 0.3333, 0.8333, 0.5442], ["C", 0.1667, 1.0, 0.5442], ["C", 0.3333, 0.3333, 0.5442], ["C", 0.5, 0.6667, 0.5442], ["C", 0.5, 0.1667, 0.5442], ["C", 0.6667, 0.5, 0.5442], ["C", 0.8333, 0.8333, 0.5442], ["C", 0.6667, 1.0, 0.5442], ["C", 0.8333, 0.3333, 0.5442], ["C", 0.0, 0.6667, 0.5442], ["C", 0.0, 0.1667, 0.5442], ["Si", 0.1667, 0.5, 0.5017], ["Si", 0.3333, 0.8333, 0.5017], ["Si", 0.1667, 1.0, 0.5017], ["Si", 0.3333, 0.3333, 0.5017], ["Si", 0.5, 0.6667, 0.5017], ["Si", 0.5, 0.1667, 0.5017], ["Si", 0.6667, 0.5, 0.5017], ["Si", 0.8333, 0.8333, 0.5017], ["Si", 0.6667, 1.0, 0.5017], ["Si", 0.8333, 0.3333, 0.5017], ["Si", 0.0, 0.6667, 0.5017], ["Si", 0.0, 0.1667, 0.5017], ["C", 0.1667, 0.6667, 0.4876], ["C", 0.3333, 0.0, 0.4876], ["C", 0.1667, 0.1667, 0.4876], ["C", 0.3333, 0.5, 0.4876], ["C", 0.5, 0.8333, 0.4876], ["C", 0.5, 0.3333, 0.4876], ["C", 0.6667, 0.6667, 0.4876], ["C", 0.8333, 0.0, 0.4876], ["C", 0.6667, 0.1667, 0.4876], ["C", 0.8333, 0.5, 0.4876], ["C", 0.0, 0.8333, 0.4876], ["C", 0.0, 0.3333, 0.4876], ["Si", 0.1667, 0.6667, 0.4452], ["Si", 0.3333, 0.0, 0.4452], ["Si", 0.1667, 0.1667, 0.4452], ["Si", 0.3333, 0.5, 0.4452], ["Si", 0.5, 0.8333, 0.4452], ["Si", 0.5, 0.3333, 0.4452], ["Si", 0.6667, 0.6667, 0.4452], ["Si", 0.8333, 0.0, 0.4452], ["Si", 0.6667, 0.1667, 0.4452], ["Si", 0.8333, 0.5, 0.4452], ["Si", 0.0, 0.8333, 0.4452], ["Si", 0.0, 0.3333, 0.4452], ["C", 1.0, 0.5, 0.4313], ["C", 0.1667, 0.8333, 0.4313], ["C", 0.0, 0.0, 0.4313], ["C", 0.1667, 0.3333, 0.4313], ["C", 0.3333, 0.6667, 0.4313], ["C", 0.3333, 0.1667, 0.4313], ["C", 0.5, 0.5, 0.4313], ["C", 0.6667, 0.8333, 0.4313], ["C", 0.5, 1.0, 0.4313], ["C", 0.6667, 0.3333, 0.4313], ["C", 0.8333, 0.6667, 0.4313], ["C", 0.8333, 0.1667, 0.4313], ["Si", 1.0, 0.5, 0.3888], ["Si", 0.1667, 0.8333, 0.3888], ["Si", 0.0, 0.0, 0.3888], ["Si", 0.1667, 0.3333, 0.3888], ["Si", 0.3333, 0.6667, 0.3888], ["Si", 0.3333, 0.1667, 0.3888], ["Si", 0.5, 0.5, 0.3888], ["Si", 0.6667, 0.8333, 0.3888], ["Si", 0.5, 1.0, 0.3888], ["Si", 0.6667, 0.3333, 0.3888], ["Si", 0.8333, 0.6667, 0.3888], ["Si", 0.8333, 0.1667, 0.3888], ["C", 0.1667, 0.6667, 0.3746], ["C", 0.3333, 0.0, 0.3746], ["C", 0.1667, 0.1667, 0.3746], ["C", 0.3333, 0.5, 0.3746], ["C", 0.5, 0.8333, 0.3746], ["C", 0.5, 0.3333, 0.3746], ["C", 0.6667, 0.6667, 0.3746], ["C", 0.8333, 0.0, 0.3746], ["C", 0.6667, 0.1667, 0.3746], ["C", 0.8333, 0.5, 0.3746], ["C", 0.0, 0.8333, 0.3746], ["C", 0.0, 0.3333, 0.3746], ["H", 0.1667, 0.6667, 0.3506], ["H", 0.3333, 0.0, 0.3506], ["H", 0.1667, 0.1667, 0.3506], ["H", 0.3333, 0.5, 0.3506], ["H", 0.5, 0.8333, 0.3506], ["H", 0.5, 0.3333, 0.3506], ["H", 0.6667, 0.6667, 0.3506], ["H", 0.8333, 0.0, 0.3506], ["H", 0.6667, 0.1667, 0.3506], ["H", 0.8333, 0.5, 0.3506], ["H", 0.0, 0.8333, 0.3506], ["H", 0.0, 0.3333, 0.3506], ["Si", 0.0015, 0.5058, 0.0009], ["Si", 0.1677, 0.8313, 0.9988], ["Si", 0.0023, 0.004, 0.0032], ["Si", 0.1622, 0.3327, 0.0002], ["Si", 0.3367, 0.6685, 0.9997], ["Si", 0.3333, 0.1693, 0.0001], ["Si", 0.5001, 0.4997, 0.9991], ["Si", 0.6729, 0.8404, 0.9986], ["Si", 0.5015, 0.9992, 0.9996], ["Si", 0.6612, 0.3307, 0.0004], ["Si", 0.8361, 0.675, 0.9997], ["Si", 0.8353, 0.1738, 0.9998], ["C", 0.17, 0.668, 0.0145], ["C", 0.3343, 0.0012, 0.0127], ["C", 0.1688, 0.1707, 0.0149], ["C", 0.3324, 0.4997, 0.013], ["C", 0.5029, 0.8341, 0.0135], ["C", 0.499, 0.3346, 0.0147], ["C", 0.6667, 0.6701, 0.013], ["C", 0.8345, 0.0055, 0.0144], ["C", 0.6666, 0.167, 0.0141], ["C", 0.8313, 0.5026, 0.0128], ["C", 0.0032, 0.8359, 0.0146], ["C", 0.9999, 0.3374, 0.0145], ["Si", 0.1675, 0.667, 0.0565], ["Si", 0.3334, 0.0001, 0.0559], ["Si", 0.1675, 0.1678, 0.057], ["Si", 0.3331, 0.4999, 0.0561], ["Si", 0.5006, 0.8334, 0.0562], ["Si", 0.4998, 0.3336, 0.0567], ["Si", 0.6665, 0.6673, 0.0559], ["Si", 0.8328, 0.0008, 0.0566], ["Si", 0.6665, 0.1665, 0.0564], ["Si", 0.8327, 0.5006, 0.0561], ["Si", 0.0007, 0.8333, 0.0567], ["Si", 0.0, 0.3339, 0.0567], ["C", 0.1667, 0.5, 0.0705], ["C", 0.3333, 0.8333, 0.0705], ["C", 0.1667, 1.0, 0.0705], ["C", 0.3333, 0.3333, 0.0705], ["C", 0.5, 0.6667, 0.0705], ["C", 0.5, 0.1667, 0.0705], ["C", 0.6667, 0.5, 0.0705], ["C", 0.8333, 0.8333, 0.0705], ["C", 0.6667, 1.0, 0.0705], ["C", 0.8333, 0.3333, 0.0705], ["C", 0.0, 0.6667, 0.0705], ["C", 0.0, 0.1667, 0.0705], ["Si", 0.1667, 0.5, 0.113], ["Si", 0.3333, 0.8333, 0.113], ["Si", 0.1667, 1.0, 0.113], ["Si", 0.3333, 0.3333, 0.113], ["Si", 0.5, 0.6667, 0.113], ["Si", 0.5, 0.1667, 0.113], ["Si", 0.6667, 0.5, 0.113], ["Si", 0.8333, 0.8333, 0.113], ["Si", 0.6667, 1.0, 0.113], ["Si", 0.8333, 0.3333, 0.113], ["Si", 0.0, 0.6667, 0.113], ["Si", 0.0, 0.1667, 0.113], ["C", 0.1667, 0.6667, 0.1271], ["C", 0.3333, 0.0, 0.1271], ["C", 0.1667, 0.1667, 0.1271], ["C", 0.3333, 0.5, 0.1271], ["C", 0.5, 0.8333, 0.1271], ["C", 0.5, 0.3333, 0.1271], ["C", 0.6667, 0.6667, 0.1271], ["C", 0.8333, 0.0, 0.1271], ["C", 0.6667, 0.1667, 0.1271], ["C", 0.8333, 0.5, 0.1271], ["C", 0.0, 0.8333, 0.1271], ["C", 0.0, 0.3333, 0.1271], ["Si", 0.1667, 0.6667, 0.1694], ["Si", 0.3333, 0.0, 0.1694], ["Si", 0.1667, 0.1667, 0.1694], ["Si", 0.3333, 0.5, 0.1694], ["Si", 0.5, 0.8333, 0.1694], ["Si", 0.5, 0.3333, 0.1694], ["Si", 0.6667, 0.6667, 0.1694], ["Si", 0.8333, 0.0, 0.1694], ["Si", 0.6667, 0.1667, 0.1694], ["Si", 0.8333, 0.5, 0.1694], ["Si", 0.0, 0.8333, 0.1694], ["Si", 0.0, 0.3333, 0.1694], ["C", 1.0, 0.5, 0.1834], ["C", 0.1667, 0.8333, 0.1834], ["C", 0.0, 0.0, 0.1834], ["C", 0.1667, 0.3333, 0.1834], ["C", 0.3333, 0.6667, 0.1834], ["C", 0.3333, 0.1667, 0.1834], ["C", 0.5, 0.5, 0.1834], ["C", 0.6667, 0.8333, 0.1834], ["C", 0.5, 1.0, 0.1834], ["C", 0.6667, 0.3333, 0.1834], ["C", 0.8333, 0.6667, 0.1834], ["C", 0.8333, 0.1667, 0.1834], ["Si", 1.0, 0.5, 0.2259], ["Si", 0.1667, 0.8333, 0.2259], ["Si", 0.0, 0.0, 0.2259], ["Si", 0.1667, 0.3333, 0.2259], ["Si", 0.3333, 0.6667, 0.2259], ["Si", 0.3333, 0.1667, 0.2259], ["Si", 0.5, 0.5, 0.2259], ["Si", 0.6667, 0.8333, 0.2259], ["Si", 0.5, 1.0, 0.2259], ["Si", 0.6667, 0.3333, 0.2259], ["Si", 0.8333, 0.6667, 0.2259], ["Si", 0.8333, 0.1667, 0.2259], ["C", 0.1667, 0.6667, 0.24], ["C", 0.3333, 0.0, 0.24], ["C", 0.1667, 0.1667, 0.24], ["C", 0.3333, 0.5, 0.24], ["C", 0.5, 0.8333, 0.24], ["C", 0.5, 0.3333, 0.24], ["C", 0.6667, 0.6667, 0.24], ["C", 0.8333, 0.0, 0.24], ["C", 0.6667, 0.1667, 0.24], ["C", 0.8333, 0.5, 0.24], ["C", 0.0, 0.8333, 0.24], ["C", 0.0, 0.3333, 0.24], ["H", 0.1667, 0.6667, 0.2641], ["H", 0.3333, 0.0, 0.2641], ["H", 0.1667, 0.1667, 0.2641], ["H", 0.3333, 0.5, 0.2641], ["H", 0.5, 0.8333, 0.2641], ["H", 0.5, 0.3333, 0.2641], ["H", 0.6667, 0.6667, 0.2641], ["H", 0.8333, 0.0, 0.2641], ["H", 0.6667, 0.1667, 0.2641], ["H", 0.8333, 0.5, 0.2641], ["H", 0.0, 0.8333, 0.2641], ["H", 0.0, 0.3333, 0.2641], ["O", 0.9687, 0.4971, 0.6515], ["O", 0.3584, 0.9854, 0.7009], ["O", 0.8671, 0.9417, 0.818], ["O", 0.34, 0.2174, 0.7751], ["O", 0.0007, 0.6705, 0.9129], ["Al", 0.3119, 0.8176, 0.6737], ["O", 0.8043, 0.4898, 0.6959], ["O", 0.4738, 0.9949, 0.6514], ["O", 0.1692, 0.3191, 0.6513], ["O", 0.4717, 0.009, 0.8658], ["O", 0.3192, 0.8034, 0.9158], ["Al", 0.5279, 0.2828, 0.787], ["O", 0.1563, 0.8086, 0.6516], ["O", 0.6349, 0.0007, 0.9154], ["Al", 0.9526, 0.8284, 0.82], ["O", 0.6512, 0.8553, 0.8647], ["Al", 0.0092, 0.1863, 0.6762], ["Al", 0.1269, 0.6503, 0.7735], ["Al", 0.3055, 0.8728, 0.8813], ["O", 0.7897, 0.7735, 0.9114], ["Al", 0.6623, 0.5233, 0.6747], ["O", 0.9672, 0.6656, 0.7591], ["O", 0.5506, 0.7104, 0.8099], ["O", 0.3051, 0.5028, 0.8433], ["O", 0.1099, 0.5048, 0.749], ["O", 0.6313, 0.3061, 0.9641], ["O", 0.4881, 0.6802, 0.9141], ["O", 0.1128, 0.9884, 0.7453], ["Al", 0.0839, 0.0068, 0.8787], ["Al", 0.5227, 0.6764, 0.7693], ["O", 0.3682, 0.5074, 0.7746], ["O", 0.1456, 0.2759, 0.8103], ["Ga", 0.4941, 0.6796, 0.6796], ["Al", 0.7282, 0.383, 0.8929], ["O", 0.9868, 0.8299, 0.8602], ["Ga", 0.4488, 0.906, 0.7927], ["Al", 0.0678, 0.1116, 0.7286], ["O", 0.4344, 0.0642, 0.7819], ["O", 0.6505, 0.2115, 0.7002], ["Al", 0.4838, 0.1387, 0.6762], ["O", 0.4435, 0.8026, 0.6983], ["O", 0.4964, 0.4958, 0.6515], ["O", 0.4952, 0.83, 0.7593], ["Al", 0.0022, 0.677, 0.8726], ["Ga", 0.6523, 0.0265, 0.8747], ["O", 0.8482, 0.7073, 0.9634], ["O", 0.2827, 0.742, 0.8032], ["O", 0.229, 0.8268, 0.7516], ["O", 0.1635, 0.8073, 0.9633], ["Ga", 0.1717, 0.1757, 0.9411], ["Al", 0.681, 0.8709, 0.8256], ["Al", 0.4994, 0.3417, 0.9387], ["Al", 0.2284, 0.3008, 0.8467], ["Al", 0.0663, 0.8109, 0.7322], ["O", 0.6497, 0.3965, 0.7566], ["Al", 0.9583, 0.1365, 0.8255], ["O", 0.8408, 0.2005, 0.9627], ["O", 0.8196, 0.3138, 0.9152], ["O", 0.6655, 0.3274, 0.6507], ["Al", 0.2429, 0.0179, 0.7754], ["O", 0.6856, 0.693, 0.7587], ["O", 0.3395, 0.6846, 0.6504], ["Al", 0.6295, 0.7086, 0.8886], ["O", 0.6946, 0.8618, 0.9615], ["O", 0.5394, 0.4293, 0.8117], ["O", 0.81, 0.154, 0.8502], ["Al", 0.15, 0.4997, 0.7084], ["O", 0.005, 0.0156, 0.9667], ["O", 0.9074, 0.0323, 0.7058], ["O", 0.323, 0.505, 0.6968], ["O", 0.9773, 0.0057, 0.6531], ["Al", 0.4348, 0.1692, 0.8755], ["Al", 0.4872, 0.836, 0.9353], ["Al", 0.2116, 0.6029, 0.8307], ["O", 0.8467, 0.5162, 0.8646], ["O", 0.0057, 0.5125, 0.9638], ["Al", 0.864, 0.9071, 0.9407], ["O", 0.1462, 0.4987, 0.9215], ["Ga", 0.8396, 0.8569, 0.684], ["O", 0.1438, 0.6633, 0.6969], ["O", 0.5123, 0.367, 0.697], ["O", 0.6855, 0.3093, 0.8087], ["Al", 0.9756, 0.3628, 0.9401], ["O", 0.4935, 0.4845, 0.9626], ["O", 0.3288, 0.1817, 0.963], ["O", 0.3579, 0.1831, 0.6538], ["O", 0.0995, 0.2511, 0.7551], ["O", 0.8468, 0.1861, 0.6529], ["O", 0.2474, 0.003, 0.8841], ["Ga", 0.6476, 0.1619, 0.9381], ["O", 0.8889, 0.2099, 0.7956], ["Al", 0.3318, 0.3475, 0.6799], ["O", 0.0635, 0.141, 0.858], ["Al", 0.1521, 0.6747, 0.9367], ["O", 0.0684, 0.5031, 0.8042], ["Al", 0.7379, 0.1847, 0.8162], ["O", 0.6199, 0.9911, 0.8132], ["O", 0.0272, 0.0364, 0.9147], ["Al", 0.6971, 0.461, 0.8361], ["Ga", 0.3294, 0.5107, 0.931], ["O", 0.5145, 0.2072, 0.9141], ["O", 0.9727, 0.7892, 0.6985], ["O", 0.8237, 0.6383, 0.8126], ["O", 0.1769, 0.704, 0.8607], ["Al", 0.9879, 0.6546, 0.6752], ["Al", 0.827, 0.3284, 0.6759], ["O", 0.3525, 0.2573, 0.8574], ["Al", 0.4886, 0.5456, 0.83], ["O", 0.6128, 0.3025, 0.8625], ["Al", 0.6516, 0.3604, 0.7184], ["O", 0.35, 0.6751, 0.9622], ["O", 0.1217, 0.9208, 0.8039], ["Ga", 0.7732, 0.5968, 0.7709], ["O", 0.9897, 0.3379, 0.6957], ["O", 0.3272, 0.3383, 0.9196], ["O", 0.6601, 0.8295, 0.6525], ["O", 0.1388, 0.3183, 0.9627], ["O", 0.6772, 0.481, 0.918], ["O", 0.6658, 0.6778, 0.6937], ["Al", 0.0388, 0.3582, 0.7772], ["O", 0.8257, 0.65, 0.6509], ["Al", 0.262, 0.3239, 0.7766], ["Al", 0.8301, 0.6426, 0.9273], ["Ga", 0.4067, 0.8865, 0.7296], ["O", 0.6085, 0.5845, 0.8603], ["O", 0.5144, 0.9908, 0.9627], ["O", 0.1755, 0.2101, 0.6985]]}, "structure_after_r2scan": {"lattice_angstrom": [[9.228, 5.328, 0.0], [-9.228, 5.328, 0.0], [0.0, 0.0, 44.583]], "sites_fractional": [["Si", 0.9956, 0.4979, 0.6144], ["Si", 0.1638, 0.8291, 0.6148], ["Si", 0.995, 0.9988, 0.6163], ["Si", 0.1664, 0.3305, 0.6148], ["Si", 0.3321, 0.6673, 0.6139], ["Si", 0.3352, 0.1664, 0.6165], ["Si", 0.4978, 0.4979, 0.6138], ["Si", 0.6633, 0.8325, 0.6157], ["Si", 0.4958, 0.9973, 0.6145], ["Si", 0.6657, 0.3332, 0.6136], ["Si", 0.8312, 0.663, 0.6135], ["Si", 0.8332, 0.1669, 0.6157], ["C", 0.1635, 0.6636, 0.6003], ["C", 0.3297, 0.9983, 0.6011], ["C", 0.166, 0.1631, 0.6017], ["C", 0.3318, 0.4991, 0.601], ["C", 0.4989, 0.8334, 0.6002], ["C", 0.4983, 0.332, 0.6004], ["C", 0.665, 0.6656, 0.6009], ["C", 0.8306, 0.9995, 0.6013], ["C", 0.6652, 0.1648, 0.6014], ["C", 0.8314, 0.4983, 0.5993], ["C", 0.998, 0.8328, 0.6018], ["C", 0.9999, 0.3327, 0.6011], ["Si", 0.1659, 0.6658, 0.5582], ["Si", 0.3322, 0.9998, 0.5586], ["Si", 0.1666, 0.1654, 0.5589], ["Si", 0.3329, 0.4997, 0.5583], ["Si", 0.5002, 0.8338, 0.5582], ["Si", 0.4994, 0.3329, 0.5582], ["Si", 0.6663, 0.6664, 0.5583], ["Si", 0.8326, 0.0, 0.5588], ["Si", 0.6666, 0.166, 0.5586], ["Si", 0.833, 0.4996, 0.5577], ["Si", 0.9999, 0.8337, 0.5587], ["Si", 0.0001, 0.3333, 0.5585], ["C", 0.1667, 0.5, 0.5442], ["C", 0.3333, 0.8333, 0.5442], ["C", 0.1667, 1.0, 0.5442], ["C", 0.3333, 0.3333, 0.5442], ["C", 0.5, 0.6667, 0.5442], ["C", 0.5, 0.1667, 0.5442], ["C", 0.6667, 0.5, 0.5442], ["C", 0.8333, 0.8333, 0.5442], ["C", 0.6667, 1.0, 0.5442], ["C", 0.8333, 0.3333, 0.5442], ["C", 0.0, 0.6667, 0.5442], ["C", 0.0, 0.1667, 0.5442], ["Si", 0.1667, 0.5, 0.5017], ["Si", 0.3333, 0.8333, 0.5017], ["Si", 0.1667, 1.0, 0.5017], ["Si", 0.3333, 0.3333, 0.5017], ["Si", 0.5, 0.6667, 0.5017], ["Si", 0.5, 0.1667, 0.5017], ["Si", 0.6667, 0.5, 0.5017], ["Si", 0.8333, 0.8333, 0.5017], ["Si", 0.6667, 1.0, 0.5017], ["Si", 0.8333, 0.3333, 0.5017], ["Si", 0.0, 0.6667, 0.5017], ["Si", 0.0, 0.1667, 0.5017], ["C", 0.1667, 0.6667, 0.4876], ["C", 0.3333, 0.0, 0.4876], ["C", 0.1667, 0.1667, 0.4876], ["C", 0.3333, 0.5, 0.4876], ["C", 0.5, 0.8333, 0.4876], ["C", 0.5, 0.3333, 0.4876], ["C", 0.6667, 0.6667, 0.4876], ["C", 0.8333, 0.0, 0.4876], ["C", 0.6667, 0.1667, 0.4876], ["C", 0.8333, 0.5, 0.4876], ["C", 0.0, 0.8333, 0.4876], ["C", 0.0, 0.3333, 0.4876], ["Si", 0.1667, 0.6667, 0.4452], ["Si", 0.3333, 0.0, 0.4452], ["Si", 0.1667, 0.1667, 0.4452], ["Si", 0.3333, 0.5, 0.4452], ["Si", 0.5, 0.8333, 0.4452], ["Si", 0.5, 0.3333, 0.4452], ["Si", 0.6667, 0.6667, 0.4452], ["Si", 0.8333, 0.0, 0.4452], ["Si", 0.6667, 0.1667, 0.4452], ["Si", 0.8333, 0.5, 0.4452], ["Si", 0.0, 0.8333, 0.4452], ["Si", 0.0, 0.3333, 0.4452], ["C", 1.0, 0.5, 0.4313], ["C", 0.1667, 0.8333, 0.4313], ["C", 0.0, 0.0, 0.4313], ["C", 0.1667, 0.3333, 0.4313], ["C", 0.3333, 0.6667, 0.4313], ["C", 0.3333, 0.1667, 0.4313], ["C", 0.5, 0.5, 0.4313], ["C", 0.6667, 0.8333, 0.4313], ["C", 0.5, 1.0, 0.4313], ["C", 0.6667, 0.3333, 0.4313], ["C", 0.8333, 0.6667, 0.4313], ["C", 0.8333, 0.1667, 0.4313], ["Si", 1.0, 0.5, 0.3888], ["Si", 0.1667, 0.8333, 0.3888], ["Si", 0.0, 0.0, 0.3888], ["Si", 0.1667, 0.3333, 0.3888], ["Si", 0.3333, 0.6667, 0.3888], ["Si", 0.3333, 0.1667, 0.3888], ["Si", 0.5, 0.5, 0.3888], ["Si", 0.6667, 0.8333, 0.3888], ["Si", 0.5, 1.0, 0.3888], ["Si", 0.6667, 0.3333, 0.3888], ["Si", 0.8333, 0.6667, 0.3888], ["Si", 0.8333, 0.1667, 0.3888], ["C", 0.1667, 0.6667, 0.3746], ["C", 0.3333, 0.0, 0.3746], ["C", 0.1667, 0.1667, 0.3746], ["C", 0.3333, 0.5, 0.3746], ["C", 0.5, 0.8333, 0.3746], ["C", 0.5, 0.3333, 0.3746], ["C", 0.6667, 0.6667, 0.3746], ["C", 0.8333, 0.0, 0.3746], ["C", 0.6667, 0.1667, 0.3746], ["C", 0.8333, 0.5, 0.3746], ["C", 0.0, 0.8333, 0.3746], ["C", 0.0, 0.3333, 0.3746], ["H", 0.1667, 0.6667, 0.3506], ["H", 0.3333, 0.0, 0.3506], ["H", 0.1667, 0.1667, 0.3506], ["H", 0.3333, 0.5, 0.3506], ["H", 0.5, 0.8333, 0.3506], ["H", 0.5, 0.3333, 0.3506], ["H", 0.6667, 0.6667, 0.3506], ["H", 0.8333, 0.0, 0.3506], ["H", 0.6667, 0.1667, 0.3506], ["H", 0.8333, 0.5, 0.3506], ["H", 0.0, 0.8333, 0.3506], ["H", 0.0, 0.3333, 0.3506], ["Si", 0.003, 0.5045, 0.0007], ["Si", 0.1688, 0.8299, 0.9986], ["Si", 0.0026, 0.0026, 0.003], ["Si", 0.162, 0.3307, 1.0], ["Si", 0.3378, 0.6675, 0.9997], ["Si", 0.334, 0.1677, 1.0], ["Si", 0.501, 0.4982, 0.9989], ["Si", 0.6727, 0.8385, 0.9986], ["Si", 0.5025, 0.9985, 0.9995], ["Si", 0.6623, 0.3295, 0.0004], ["Si", 0.8374, 0.6742, 0.9995], ["Si", 0.8356, 0.1723, 0.0], ["C", 0.1708, 0.6669, 0.0145], ["C", 0.335, 0.0001, 0.0126], ["C", 0.1692, 0.1693, 0.0148], ["C", 0.333, 0.4981, 0.0127], ["C", 0.5034, 0.8334, 0.0135], ["C", 0.4998, 0.3336, 0.0146], ["C", 0.6675, 0.6685, 0.0128], ["C", 0.8347, 0.0039, 0.0143], ["C", 0.6671, 0.1661, 0.0142], ["C", 0.8326, 0.502, 0.0124], ["C", 0.0041, 0.835, 0.0145], ["C", 0.0007, 0.3364, 0.0145], ["Si", 0.1677, 0.6667, 0.0564], ["Si", 0.3335, 0.9998, 0.0558], ["Si", 0.1676, 0.1675, 0.0568], ["Si", 0.333, 0.4994, 0.0559], ["Si", 0.5007, 0.8332, 0.0561], ["Si", 0.4998, 0.3333, 0.0565], ["Si", 0.6665, 0.6669, 0.0558], ["Si", 0.8327, 0.0005, 0.0566], ["Si", 0.6665, 0.1662, 0.0564], ["Si", 0.8328, 0.5005, 0.0559], ["Si", 0.001, 0.8332, 0.0565], ["Si", 0.0002, 0.3338, 0.0567], ["C", 0.1667, 0.5, 0.0705], ["C", 0.3333, 0.8333, 0.0705], ["C", 0.1667, 1.0, 0.0705], ["C", 0.3333, 0.3333, 0.0705], ["C", 0.5, 0.6667, 0.0705], ["C", 0.5, 0.1667, 0.0705], ["C", 0.6667, 0.5, 0.0705], ["C", 0.8333, 0.8333, 0.0705], ["C", 0.6667, 1.0, 0.0705], ["C", 0.8333, 0.3333, 0.0705], ["C", 0.0, 0.6667, 0.0705], ["C", 0.0, 0.1667, 0.0705], ["Si", 0.1667, 0.5, 0.113], ["Si", 0.3333, 0.8333, 0.113], ["Si", 0.1667, 1.0, 0.113], ["Si", 0.3333, 0.3333, 0.113], ["Si", 0.5, 0.6667, 0.113], ["Si", 0.5, 0.1667, 0.113], ["Si", 0.6667, 0.5, 0.113], ["Si", 0.8333, 0.8333, 0.113], ["Si", 0.6667, 1.0, 0.113], ["Si", 0.8333, 0.3333, 0.113], ["Si", 0.0, 0.6667, 0.113], ["Si", 0.0, 0.1667, 0.113], ["C", 0.1667, 0.6667, 0.1271], ["C", 0.3333, 0.0, 0.1271], ["C", 0.1667, 0.1667, 0.1271], ["C", 0.3333, 0.5, 0.1271], ["C", 0.5, 0.8333, 0.1271], ["C", 0.5, 0.3333, 0.1271], ["C", 0.6667, 0.6667, 0.1271], ["C", 0.8333, 0.0, 0.1271], ["C", 0.6667, 0.1667, 0.1271], ["C", 0.8333, 0.5, 0.1271], ["C", 0.0, 0.8333, 0.1271], ["C", 0.0, 0.3333, 0.1271], ["Si", 0.1667, 0.6667, 0.1694], ["Si", 0.3333, 0.0, 0.1694], ["Si", 0.1667, 0.1667, 0.1694], ["Si", 0.3333, 0.5, 0.1694], ["Si", 0.5, 0.8333, 0.1694], ["Si", 0.5, 0.3333, 0.1694], ["Si", 0.6667, 0.6667, 0.1694], ["Si", 0.8333, 0.0, 0.1694], ["Si", 0.6667, 0.1667, 0.1694], ["Si", 0.8333, 0.5, 0.1694], ["Si", 0.0, 0.8333, 0.1694], ["Si", 0.0, 0.3333, 0.1694], ["C", 1.0, 0.5, 0.1834], ["C", 0.1667, 0.8333, 0.1834], ["C", 0.0, 0.0, 0.1834], ["C", 0.1667, 0.3333, 0.1834], ["C", 0.3333, 0.6667, 0.1834], ["C", 0.3333, 0.1667, 0.1834], ["C", 0.5, 0.5, 0.1834], ["C", 0.6667, 0.8333, 0.1834], ["C", 0.5, 1.0, 0.1834], ["C", 0.6667, 0.3333, 0.1834], ["C", 0.8333, 0.6667, 0.1834], ["C", 0.8333, 0.1667, 0.1834], ["Si", 1.0, 0.5, 0.2259], ["Si", 0.1667, 0.8333, 0.2259], ["Si", 0.0, 0.0, 0.2259], ["Si", 0.1667, 0.3333, 0.2259], ["Si", 0.3333, 0.6667, 0.2259], ["Si", 0.3333, 0.1667, 0.2259], ["Si", 0.5, 0.5, 0.2259], ["Si", 0.6667, 0.8333, 0.2259], ["Si", 0.5, 1.0, 0.2259], ["Si", 0.6667, 0.3333, 0.2259], ["Si", 0.8333, 0.6667, 0.2259], ["Si", 0.8333, 0.1667, 0.2259], ["C", 0.1667, 0.6667, 0.24], ["C", 0.3333, 0.0, 0.24], ["C", 0.1667, 0.1667, 0.24], ["C", 0.3333, 0.5, 0.24], ["C", 0.5, 0.8333, 0.24], ["C", 0.5, 0.3333, 0.24], ["C", 0.6667, 0.6667, 0.24], ["C", 0.8333, 0.0, 0.24], ["C", 0.6667, 0.1667, 0.24], ["C", 0.8333, 0.5, 0.24], ["C", 0.0, 0.8333, 0.24], ["C", 0.0, 0.3333, 0.24], ["H", 0.1667, 0.6667, 0.2641], ["H", 0.3333, 0.0, 0.2641], ["H", 0.1667, 0.1667, 0.2641], ["H", 0.3333, 0.5, 0.2641], ["H", 0.5, 0.8333, 0.2641], ["H", 0.5, 0.3333, 0.2641], ["H", 0.6667, 0.6667, 0.2641], ["H", 0.8333, 0.0, 0.2641], ["H", 0.6667, 0.1667, 0.2641], ["H", 0.8333, 0.5, 0.2641], ["H", 0.0, 0.8333, 0.2641], ["H", 0.0, 0.3333, 0.2641], ["O", 0.9728, 0.4963, 0.6513], ["O", 0.3628, 0.9816, 0.7013], ["O", 0.8781, 0.9367, 0.8183], ["O", 0.352, 0.2119, 0.7752], ["O", 0.0091, 0.6688, 0.9129], ["Al", 0.3174, 0.8171, 0.6735], ["O", 0.8108, 0.4873, 0.6958], ["O", 0.4746, 0.9939, 0.6513], ["O", 0.1709, 0.3166, 0.6513], ["O", 0.4819, 0.0049, 0.8657], ["O", 0.3279, 0.8025, 0.916], ["Al", 0.5404, 0.278, 0.7868], ["O", 0.1595, 0.8067, 0.6516], ["O", 0.6436, 0.9992, 0.9156], ["Al", 0.9644, 0.824, 0.82], ["O", 0.6592, 0.852, 0.8647], ["Al", 0.0134, 0.1836, 0.6764], ["Al", 0.1379, 0.646, 0.7737], ["Al", 0.3156, 0.8698, 0.8813], ["O", 0.7957, 0.7708, 0.9112], ["Al", 0.6666, 0.5167, 0.6735], ["O", 0.9793, 0.6605, 0.7587], ["O", 0.5632, 0.7057, 0.8098], ["O", 0.3151, 0.4974, 0.8431], ["O", 0.1204, 0.5006, 0.7489], ["O", 0.6328, 0.3039, 0.9641], ["O", 0.4954, 0.6785, 0.914], ["O", 0.1261, 0.9838, 0.7444], ["Al", 0.092, 0.0007, 0.8791], ["Al", 0.5343, 0.6706, 0.7693], ["O", 0.3804, 0.5011, 0.7749], ["O", 0.1582, 0.2682, 0.8106], ["Ga", 0.501, 0.6788, 0.6787], ["Al", 0.736, 0.3789, 0.8931], ["O", 0.9968, 0.825, 0.8602], ["Ga", 0.4605, 0.9003, 0.7925], ["Al", 0.0774, 0.1064, 0.7285], ["O", 0.447, 0.0582, 0.7809], ["O", 0.6541, 0.2095, 0.6991], ["Al", 0.4834, 0.1354, 0.6765], ["O", 0.4499, 0.8013, 0.6979], ["O", 0.4976, 0.4931, 0.6515], ["O", 0.5043, 0.8223, 0.759], ["Al", 0.0121, 0.6722, 0.8727], ["Ga", 0.6632, 0.0245, 0.875], ["O", 0.8511, 0.7083, 0.963], ["O", 0.294, 0.737, 0.8033], ["O", 0.2403, 0.8219, 0.7518], ["O", 0.167, 0.8053, 0.9631], ["Ga", 0.1738, 0.1722, 0.9408], ["Al", 0.692, 0.8664, 0.8258], ["Al", 0.5036, 0.3382, 0.9387], ["Al", 0.2396, 0.2961, 0.8473], ["Al", 0.0792, 0.8046, 0.7313], ["O", 0.6611, 0.3916, 0.7564], ["Al", 0.9708, 0.1317, 0.8257], ["O", 0.8414, 0.1992, 0.963], ["O", 0.8293, 0.3118, 0.9153], ["O", 0.6695, 0.338, 0.6506], ["Al", 0.2543, 0.0122, 0.7749], ["O", 0.6968, 0.6866, 0.7585], ["O", 0.3402, 0.6831, 0.6503], ["Al", 0.6358, 0.7044, 0.8884], ["O", 0.692, 0.8567, 0.9613], ["O", 0.5534, 0.4253, 0.8116], ["O", 0.8216, 0.1486, 0.8503], ["Al", 0.1561, 0.4983, 0.7082], ["O", 0.0044, 0.0134, 0.9665], ["O", 0.9147, 0.0289, 0.7063], ["O", 0.3277, 0.504, 0.6964], ["O", 0.9787, 0.0039, 0.6532], ["Al", 0.4457, 0.1655, 0.8754], ["Al", 0.4964, 0.835, 0.9359], ["Al", 0.2226, 0.5984, 0.8307], ["O", 0.8567, 0.5116, 0.8646], ["O", 0.0119, 0.5103, 0.9636], ["Al", 0.8646, 0.8988, 0.9413], ["O", 0.1545, 0.4977, 0.9215], ["Ga", 0.8478, 0.853, 0.6846], ["O", 0.1476, 0.6629, 0.6975], ["O", 0.5162, 0.3639, 0.6971], ["O", 0.6981, 0.304, 0.8083], ["Al", 0.9849, 0.3601, 0.9406], ["O", 0.4956, 0.4823, 0.9622], ["O", 0.3307, 0.1799, 0.9629], ["O", 0.3602, 0.1817, 0.6537], ["O", 0.111, 0.2458, 0.7554], ["O", 0.8492, 0.1861, 0.6528], ["O", 0.2573, 0.9999, 0.8837], ["Ga", 0.6568, 0.1611, 0.9386], ["O", 0.9025, 0.2064, 0.7959], ["Al", 0.3359, 0.3464, 0.6794], ["O", 0.0749, 0.1369, 0.8585], ["Al", 0.1613, 0.6735, 0.9371], ["O", 0.0805, 0.4983, 0.8041], ["Al", 0.7503, 0.1797, 0.8164], ["O", 0.6322, 0.9865, 0.8127], ["O", 0.0335, 0.0297, 0.9147], ["Al", 0.7095, 0.4545, 0.8358], ["Ga", 0.3371, 0.5098, 0.9308], ["O", 0.5232, 0.2064, 0.9139], ["O", 0.9794, 0.7865, 0.6986], ["O", 0.8369, 0.6334, 0.8125], ["O", 0.187, 0.7002, 0.8606], ["Al", 0.9927, 0.6533, 0.6748], ["Al", 0.8334, 0.3291, 0.6758], ["O", 0.3664, 0.2558, 0.8573], ["Al", 0.4999, 0.5399, 0.8297], ["O", 0.6248, 0.2964, 0.8622], ["Al", 0.6569, 0.3581, 0.718], ["O", 0.3532, 0.6741, 0.9621], ["O", 0.1323, 0.9164, 0.8035], ["Ga", 0.7863, 0.5924, 0.7709], ["O", 0.9949, 0.3367, 0.6957], ["O", 0.3309, 0.3355, 0.9195], ["O", 0.6569, 0.826, 0.6521], ["O", 0.1358, 0.3132, 0.9623], ["O", 0.6853, 0.479, 0.9178], ["O", 0.6722, 0.674, 0.6928], ["Al", 0.0501, 0.3541, 0.7769], ["O", 0.8314, 0.6499, 0.6507], ["Al", 0.2733, 0.3177, 0.777], ["Al", 0.838, 0.6406, 0.927], ["Ga", 0.4161, 0.8822, 0.7297], ["O", 0.6177, 0.5816, 0.8604], ["O", 0.5188, 0.9901, 0.9627], ["O", 0.1812, 0.2081, 0.6983]]}, "definitions": "The barrier for holes is the channel's valence edge less the insulator's, and that for electrons is the insulator's conduction edge less the channel's. By our own rule, the glass's valence edge passes over one filled level for every 20 anions, which in oxides usually puts it 0.2 to 0.7 eV under the highest, and with nitrogen can put it further. Its conduction edge passes over up to as many empty levels that are spread over fewer than ten atoms.", "run_times": ["r²SCAN and HSE06 on the channel's crystal (8 atoms): 8 s on 16 vCPUs (Intel Xeon).", "melt, quench and vibrations of the glass with PET-MAD, 6 runs (125 atoms): 2,874 to 4,564 s each on 4 vCPUs (AMD EPYC).", "r²SCAN relaxation of the glass in the DFT code, 6 runs (125 atoms): 117 to 201 s each on 16 vCPUs (AMD EPYC).", "levels of the glass in the DFT code, once with HSE06 and twice with dielectric-dependent PBE0, 6 runs (125 atoms): 174 to 413 s each on 16 vCPUs (AMD EPYC, Intel Xeon).", "melt and quench of the insulator on the channel with PET-MAD, 10 runs (295 atoms): 849 to 2,560 s each on 16 vCPUs (AMD EPYC, Intel Xeon).", "r²SCAN relaxation of the stack in the DFT code, 10 runs (391 atoms): 155 to 551 s each on 16 vCPUs (AMD EPYC, Intel Xeon)."]}